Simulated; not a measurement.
{"formula": "Ag2HgSnTe3S", "space_group": "Cm", "property": "point defect", "of": {"defect": "Fe on Sn's site"}, "method": {"name": "r²SCAN+rVV10 supercell at one k-point, searched from several starting structures in PBEsol, corrected for its size, and set against HSE06's band edges", "program": "VASP 6.6.1, with our DFT code for the band edges and the permittivity, and pydefect 0.10.1 for the correction", "known_error": "Twenty-nine levels of Ti to Cu, nearly all in tetrahedral semiconductors, were 0.2 eV from measured ones on average, but both in gaps of over 3.5 eV were 0.8 too high; formation energies were 0.5 eV off for Schottky and Frenkel pairs, nearly all in halides, and a like calculation of neutral oxygen vacancies was 0.8 eV off."}, "notes": ["Only the nearest neighbours are listed, so longer bonds may be left out.", "The remaining notes are on the crystal's structure and ground state.", "The ground state's two gaps alone don't show whether spin–orbit coupling has inverted the bands.", "r²SCAN+rVV10 puts Cu's and Ag's filled d levels too high, so such a compound's gap is typically 0.6 to 1.1 eV too narrow, and can close."], "caution": "Some of these results are doubtful; see the notes after them.", "structure": {"cell": {"a": 8.739, "b": 8.94, "c": 7.628, "beta": 124.69}, "sites": [["Ag", "4b", 0, 0.219, 0], ["Hg", "2a", 0.5279, 0, 0.4713], ["Sn", "2a", 0.0243, 0, 0.4622], ["Te", "2a", 0.6351, 0, 0.1879], ["Te", "4b", 0.1214, 0.2446, 0.7298], ["S", "2a", 0.1451, 0, 0.2423]], "relaxed_in": "r²SCAN+rVV10", "starting_structure": "a calculated one from the Open Quantum Materials Database"}, "values": {"host_band_gap_eV": 0.55, "stable_charges": [0, -1], "further_charges_may_be_stable": true, "transition_levels": [{"charges": "0/-1", "above_valence_band_eV": 0.0, "below_conduction_band_eV": 0.55}], "formation_energy_with_fermi_level_at_valence_band_top_eV": {"0": 1.35, "-1": 1.35, "-2": 2.23}, "formation_energy_with_fermi_level_in_mid_gap_eV": 1.08, "growth_for_these_energies": {"favours_the_defect": "most", "chemical_potentials_from_elements_at_0_K_eV": {"Fe": -0.86, "Sn": -0.71}, "in_equilibrium_with": ["the phases into which the crystal would decompose, in its place", "solid SnS₂ from the Materials Project", "solid FeS₂ from the Materials Project"]}, "unpaired_electrons": {"0": 4, "-1": 5}}, "ground_state": {"method": "r²SCAN+rVV10", "program": "our DFT code", "energy_above_hull_meV_per_atom": 46, "magnetic_order": "none"}, "notes_on_the_results": {"notes": ["Charges from +2 to −4 were calculated, in a supercell of 48 atoms whose images lie 11.8 Å apart. There, at one mean-value k-point, away from Γ, VASP relaxed 34 defect structures with PBEsol, and then, with r²SCAN+rVV10, the best at each charge that the defect held. A relaxation stops, often at its first step in the second functional, once it is predicted to gain under 4 meV more in the first or 8 meV in the second, and that gain is counted. One that runs out of steps may have up to 50 meV left. The size correction (after Kumagai and Oba) uses a static permittivity of 12.9 to 16.4 by axis, from our DFT code's perturbation theory with r²SCAN. That functional gives this crystal a direct gap of only 0.28 eV, so the permittivity is a rough one, from a coarse k-mesh that avoids the points of high symmetry.", "Aligned by the mean electrostatic potential, HSE06's valence-band top lies 0.27 eV below r²SCAN+rVV10's, and its conduction-band bottom 0.07 eV above r²SCAN+rVV10's, whose gap is 0.21 eV with the supercell's settings. These values leave out spin–orbit coupling, which narrows the ground state's gap by 0.10 eV. Unless it is said below, a deep level stays put while those edges move, so its depth changes by that edge's shift.", "At a charge of 0 the hole has a wide orbital made of the band's own states, so that hole's energy is counted from the valence-band top, and moves with it from r²SCAN to HSE06.", "At a charge of −1, with five unpaired electrons and 81% of the atoms' spin on one Fe, it has 1 S at 2.24 Å and 3 Te at 2.60 to 2.64 Å, where Sn had 1 S at 2.44 Å and 3 Te at 2.77 to 2.80 Å. At a charge of 0, with four unpaired electrons and 88% of the atoms' spin on one Fe, it has 1 S at 2.23 Å and 3 Te at 2.59 to 2.64 Å, where Sn had 1 S at 2.44 Å and 3 Te at 2.77 to 2.80 Å.", "These energies put the crystal 46 meV per atom above its competing phases of other formulas, so it is taken as level with them, which narrows the chemical potentials' range or fixes them.", "Where Fe has a partly filled d or f shell, its levels are less sure, since r²SCAN misplaces such a shell. At a charge of +2 a state with two unpaired electrons lay lowest in PBEsol, but had some of its charge in a band. So the one that was kept, with no unpaired electrons, may be an excited state, and that charge more stable than it seems.", "With the Fermi level at the valence-band top, the formation energy is 2.63 eV at a charge of +2. By these runs that charge is never stable, and in a larger cell the defect may not keep it."]}, "run_times": {"this_property": ["Our DFT code, r²SCAN single point, 2 runs (8 atoms): 10 s (36 k-points) and 34 s (144 k-points) on 4 vCPUs (Intel Xeon).", "Our DFT code, r²SCAN single point with band energies (8 atoms, 100 k-points, bands at 147 k-points): 38 s on 16 vCPUs (Intel Xeon).", "Our DFT code, r²SCAN single point with band energies, 3 runs (8 atoms, 100 k-points): from 17 s (bands at 15 k-points) to 20 s (bands at 20 k-points) on 4 vCPUs, summing to 56 s.", "Our DFT code, HSE06 single point with band energies, 2 runs (8 atoms, 75 k-points): 3.3 min (bands at 5 k-points) and 3.8 min (bands at 4 k-points) on 16 vCPUs (AMD EPYC).", "Our DFT code, HSE06 single point (8 atoms, 75 k-points): 2.4 min on 16 vCPUs (AMD EPYC).", "Our DFT code, r²SCAN single point with band energies (8 atoms, 75 k-points, bands at 4 k-points): 21 s on 4 vCPUs (AMD EPYC).", "Our DFT code, r²SCAN DFPT permittivity and Born charges with their ground state (8 atoms, 32 k-points): 2.2 min on 16 vCPUs (AMD EPYC).", "Our DFT code, r²SCAN DFPT Γ-point phonons with their ground state (8 atoms, 32 k-points): 12 min on 16 vCPUs (AMD EPYC).", "pydefect, finite-size charge corrections, 38 runs: 2 s each on 4 vCPUs (Intel Xeon), summing to 76 s.", "Its runs, timed or not, include those on the perfect crystal, and any on an element, but not those behind its hull of competing phases."]}}